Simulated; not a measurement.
{"formula": "CaBeO2", "space_group": "P3_121", "property": "orbital make-up of the electronic states", "method": {"name": "r²SCAN, with Löwdin's projections of the states", "program": "our DFT code", "known_error": "In our tests on 61 crystals, our DFT code and VASP agreed within 0.05 eV on a centre and 1 point on a share nine times in ten, but another choice of orbitals often changes a share by 10 to 60% of itself, and typically moves a centre by 0.1 eV, or by 0.3 for an early metal's d and 0.7 for a metal's p."}, "notes": ["Our DFT code projects the states on free atoms' orbitals, made orthogonal by Löwdin's method, and our own script averages over energy, so counts and shares are approximate.", "A shell's centre is the mean energy of the middle 80% of its filled states, over all its element's atoms, and its marks are the means around their 10% and 90% points. Its count includes its share of the bonds, so a formally empty shell has one too.", "What a shell has below the lowest energy that is counted, as in the 2s bands of N, O and F, is left out, so its count can be short.", "Energies are from the valence-band top, and states are counted down to −12 eV. A shell may have gaps between its marks, so its centre is a mean and needn't be a level. Weight in a distant band can pull a mark far out, and the centre too.", "The shares of the highest filled and the lowest empty state are means over any states that are degenerate with them. Those within 0.3 eV can differ, since a flatter band nearby can outweigh that state.", "The rest of the states lies in shells that aren't named, such as most elements' outer s, or in no orbital, as between the atoms. At the lowest empty state it is so large that the named shells are a poor description. Most metals' empty p shells aren't projected on, so their neighbours' counts and shares take in part of that weight.", "The empty d shell of Ca is projected on for the shares, and not for the counts.", "The d shell of Ca is wide enough to take in part of the neighbours' states, so its weight in the filled states can be too high.", "The remaining notes are on the crystal's structure and ground state.", "The gap in r²SCAN is typically 20 to 30% too narrow, by our tests."], "structure": {"cell": {"a": 5.043, "c": 5.709}, "sites": [["Ca", "3a", 0.3486, 0, "1/3"], ["Be", "3b", 0.4397, 0, "5/6"], ["O", "6c", 0.1476, 0.7231, 0.9618]], "relaxed_in": "r²SCAN", "starting_structure": "a calculated one, made by putting other elements into a structure from the Materials Project or the Crystallography Open Database and relaxing it with the learned potential PET-OMat"}, "values": {"filled_shells": {"O 2p": {"electrons_per_atom": 5.2, "centre_eV": -1.77, "lower_mark_eV": -4.1, "upper_mark_eV": -0.3}}, "shares_within_0.3_eV_of_the_valence_band_top_percent": {"O 2p": 94, "Ca 3d": 4, "the rest": 2}, "shares_within_0.3_eV_of_the_conduction_band_bottom_percent": {"Ca 3d": 75, "O 2p": 7, "the rest": 18}, "shares_of_the_highest_filled_state_percent": {"O 2p": 95, "Ca 3d": 4, "the rest": 1}, "shares_of_the_lowest_empty_state_percent": {"Ca 3d": 14, "O 2p": 5, "the rest": 81}}, "ground_state": {"method": "r²SCAN", "program": "our DFT code", "energy_above_hull_meV_per_atom": 33, "magnetic_order": "none"}, "run_times": {"this_property": ["Our DFT code, r²SCAN single point with density of states, 2 runs (12 atoms, 180 k-points, 1,690-point k-mesh for the density of states): 7 to 23 s each on 16 vCPUs.", "Of these, the runs added for the analysis of the shells (methods run: r²SCAN) used 6.1 vCPU-minutes.", "Of these, the runs added for the analysis of the band edges (methods run: r²SCAN) used 1.9 vCPU-minutes.", "A calculation may also rest on runs that weren't added for it."]}}